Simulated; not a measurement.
{"formula": "BaAgAsS3", "space_group": "C2/m", "property": "infrared spectrum", "method": {"name": "r²SCAN+rVV10, from the harmonic vibrations at Γ and the Born charges, with the response to a field in r²SCAN", "program": "dft", "known_error": "In our tests of r²SCAN on 200 measured infrared and Raman lines of 41 crystals, half of the frequencies were within 1.6% and nine in ten within 7%, soft ones worst, but no intensity was compared with a measurement."}, "notes": ["By symmetry, the optical modes are 10Ag + 8Bg, seen in Raman spectra alone; and 6Au + 9Bu, seen in infrared spectra alone.", "Only a few kinds of bond are examined in naming a mode's motion, so it may also stretch others.", "The lines are at their harmonic, transverse frequencies, and a negative one is imaginary. Stability away from Γ wasn't calculated. Intensities are areas, averaged over directions and for a mole of the formula as it's written. A relative one has the largest as 100, and is null where symmetry forbids the line. Brackets give the direction of the field that is absorbed. Only the main shares of the kinetic energy are given.", "The remaining notes are on the crystal's structure and ground state.", "r²SCAN+rVV10 puts Cu's and Ag's filled d levels too high, so such a compound's gap is typically 0.6 to 1.1 eV too narrow, and can close."], "caution": "Some of these results are doubtful; see the notes after them.", "values": {"infrared_active_lines": 15, "strongest_line_cm-1": 397, "its_intensity_km_per_mol": 402, "total_intensity_km_per_mol": 1731, "highest_polar_longitudinal_frequency_cm-1": 426, "lines": [{"frequency_cm-1": -12, "symmetry": "Au (∥ b)", "relative_intensity": 11, "raman_active": false, "kinetic_energy": "Ba 48%, S 33%, Ag 17%"}, {"frequency_cm-1": 8, "symmetry": "Bg", "relative_intensity": null, "raman_active": true, "kinetic_energy": "Ag 84%"}, {"frequency_cm-1": 39, "symmetry": "Ag", "relative_intensity": null, "raman_active": true, "kinetic_energy": "Ba 72%, As 17%"}, {"frequency_cm-1": 41, "symmetry": "Bg", "relative_intensity": null, "raman_active": true, "kinetic_energy": "Ba 76%"}, {"frequency_cm-1": 45, "symmetry": "Bu (⊥ b)", "relative_intensity": 6, "raman_active": false, "kinetic_energy": "Ag 71%, Ba 18%"}, {"frequency_cm-1": 58, "symmetry": "Au (∥ b)", "relative_intensity": 15, "raman_active": false, "kinetic_energy": "Ag 57%, S 29%"}, {"frequency_cm-1": 64, "symmetry": "Bu (⊥ b)", "relative_intensity": 19, "raman_active": false, "kinetic_energy": "Ba 61%, Ag 23%"}, {"frequency_cm-1": 65, "symmetry": "Ag", "relative_intensity": null, "raman_active": true, "kinetic_energy": "Ba 58%, S 21%"}, {"frequency_cm-1": 68, "symmetry": "Bg", "relative_intensity": null, "raman_active": true, "kinetic_energy": "Ag 68%, S 20%"}, {"frequency_cm-1": 83, "symmetry": "Bg", "relative_intensity": null, "raman_active": true, "kinetic_energy": "S 54%, As 40%", "motion": "shifts AsS₃ groups"}, {"frequency_cm-1": 86, "symmetry": "Ag", "relative_intensity": null, "raman_active": true, "kinetic_energy": "Ag 70%, Ba 21%"}, {"frequency_cm-1": 93, "symmetry": "Bu (⊥ b)", "relative_intensity": 24, "raman_active": false, "kinetic_energy": "Ba 39%, As 35%, S 21%"}, {"frequency_cm-1": 106, "symmetry": "Ag", "relative_intensity": null, "raman_active": true, "kinetic_energy": "As 34%, Ba 25%, S 21%"}, {"frequency_cm-1": 122, "symmetry": "Bu (⊥ b)", "relative_intensity": 15, "raman_active": false, "kinetic_energy": "As 37%, S 36%, Ag 19%"}, {"frequency_cm-1": 125, "symmetry": "Au (∥ b)", "relative_intensity": 2, "raman_active": false, "kinetic_energy": "S 62%, As 27%"}, {"frequency_cm-1": 126, "symmetry": "Ag", "relative_intensity": null, "raman_active": true, "kinetic_energy": "As 50%, S 33%", "motion": "shifts AsS₃ groups"}, {"frequency_cm-1": 157, "symmetry": "Bg", "relative_intensity": null, "raman_active": true, "kinetic_energy": "S 82%"}, {"frequency_cm-1": 190, "symmetry": "Ag", "relative_intensity": null, "raman_active": true, "kinetic_energy": "S 75%, As 23%", "motion": "turns AsS₃ groups"}, {"frequency_cm-1": 191, "symmetry": "Bu (⊥ b)", "relative_intensity": 0, "raman_active": false, "kinetic_energy": "S 63%, As 23%", "motion": "stretches Ag–S"}, {"frequency_cm-1": 194, "symmetry": "Bg", "relative_intensity": null, "raman_active": true, "kinetic_energy": "S 83%", "motion": "turns AsS₃ groups"}, {"frequency_cm-1": 198, "symmetry": "Au (∥ b)", "relative_intensity": 25, "raman_active": false, "kinetic_energy": "S 89%", "motion": "turns AsS₃ groups"}, {"frequency_cm-1": 217, "symmetry": "Au (∥ b)", "relative_intensity": 8, "raman_active": false, "kinetic_energy": "S 98%", "motion": "stretches Ag–S"}, {"frequency_cm-1": 228, "symmetry": "Ag", "relative_intensity": null, "raman_active": true, "kinetic_energy": "S 91%", "motion": "bends AsS₃ groups"}, {"frequency_cm-1": 230, "symmetry": "Bu (⊥ b)", "relative_intensity": 44, "raman_active": false, "kinetic_energy": "S 84%", "motion": "bends AsS₃ groups"}, {"frequency_cm-1": 236, "symmetry": "Bg", "relative_intensity": null, "raman_active": true, "kinetic_energy": "S 72%, Ag 19%", "motion": "stretches Ag–S"}, {"frequency_cm-1": 241, "symmetry": "Bu (⊥ b)", "relative_intensity": 49, "raman_active": false, "kinetic_energy": "S 76%", "motion": "bends AsS₃ groups"}, {"frequency_cm-1": 251, "symmetry": "Ag", "relative_intensity": null, "raman_active": true, "kinetic_energy": "S 92%", "motion": "bends AsS₃ groups"}, {"frequency_cm-1": 289, "symmetry": "Au (∥ b)", "relative_intensity": 70, "raman_active": false, "kinetic_energy": "S 66%, As 34%", "motion": "stretches As–S antisymmetrically"}, {"frequency_cm-1": 296, "symmetry": "Bg", "relative_intensity": null, "raman_active": true, "kinetic_energy": "S 74%, As 23%", "motion": "stretches As–S antisymmetrically"}, {"frequency_cm-1": 306, "symmetry": "Ag", "relative_intensity": null, "raman_active": true, "kinetic_energy": "S 74%, As 26%", "motion": "stretches As–S"}, {"frequency_cm-1": 317, "symmetry": "Bu (⊥ b)", "relative_intensity": 41, "raman_active": false, "kinetic_energy": "S 76%, As 22%", "motion": "stretches As–S"}, {"frequency_cm-1": 397, "symmetry": "Bu (⊥ b)", "relative_intensity": 100, "raman_active": false, "kinetic_energy": "S 78%, As 22%", "motion": "stretches As–S"}, {"frequency_cm-1": 409, "symmetry": "Ag", "relative_intensity": null, "raman_active": true, "kinetic_energy": "S 77%, As 23%", "motion": "stretches As–S"}]}, "structure": {"cell": {"a": 10.312, "b": 7.366, "c": 8.525, "beta": 112.69}, "sites": [["Ag", "4g", 0, 0.1975, 0], ["Ba", "4i", 0.2067, 0, 0.6695], ["As", "4i", 0.404, 0, 0.3109], ["S", "4i", 0.242, 0, 0.0547], ["S", "8j", 0.0412, 0.2549, 0.303]], "relaxed_in": "r²SCAN+rVV10", "starting_structure": "a calculated one from the Alexandria database"}, "ground_state": {"method": "r²SCAN+rVV10", "program": "dft", "energy_above_hull_meV_per_atom": 61, "magnetic_order": "none"}, "notes_on_the_results": {"notes": ["The Born charges, as means over directions and each element's atoms, are 1.10 for Ag, 2.99 for Ba, 1.87 for As and −1.99 for S. A line's dipole needn't follow from the mean Born charges, since their principal values run from 0.82 to 1.53 for Ag, from 0.45 to 3.23 for As and from −3.56 to −0.90 for S.", "The lowest vibration at Γ, at 12i cm⁻¹, is too near zero to tell whether the crystal would distort."]}, "run_times": {"this_property": ["r²SCAN+rVV10 finite-difference Γ-point phonons with their ground state (12 atoms, 75 k-points): 2.6 min on 16 vCPUs (Intel Xeon).", "r²SCAN DFPT permittivity and Born charges with their ground state (12 atoms, 75 k-points, further k-points of its own for the field's response): 53 s on 16 vCPUs (Intel Xeon).", "Together these used 56 vCPU-minutes."]}}